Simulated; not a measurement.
{"formula": "Au3Al", "space_group": "Immm", "property": "Mössbauer parameters", "of": {"nucleus": "197Au"}, "method": {"name": "r²SCAN", "program": "dft", "known_error": "Those of linear gold(I) were 11 to 38% too small, and those of square-planar gold(III) up to 1.9 mm/s off, most of all where the measured one is near zero."}, "notes": ["Spin–orbit coupling is left out, which can move the gradients at and beside Au. In our tests it moved some heavy elements' by next to nothing, and Bi's in Bi₂Se₃ by over half."], "caution": "The crystal's structure or ground state is in some doubt; see the notes after the results.", "structure": {"cell": {"a": 3.561, "b": 4.282, "c": 8.845}, "sites": [["Au", "2a", 0, 0, 0], ["Au", "4j", 0.5, 0, 0.2812], ["Al", "2c", 0.5, 0.5, 0]], "relaxed_in": "r²SCAN", "starting_structure": "a calculated one from the Alexandria database"}, "values": {"sites": {"Au1": {"isomer_shift_mm_per_s": null, "quadrupole_splitting_mm_per_s": 1.49, "Vzz_1e21_V_per_m2": 13.8, "asymmetry": 0.29, "Vzz_axis": "along a"}, "Au2": {"isomer_shift_mm_per_s": null, "quadrupole_splitting_mm_per_s": -1.11, "Vzz_1e21_V_per_m2": -10.4, "asymmetry": 0.15, "Vzz_axis": "along b"}}}, "ground_state": {"method": "r²SCAN", "program": "dft", "energy_above_hull_meV_per_atom": 37, "magnetic_order": "none"}, "notes_on_the_results": {"notes": ["The parameters are for atoms at rest. Velocities are for the γ ray of 77.3 keV. The splitting has the sign of eQVzz, for the ground level's tabulated quadrupole moment Q of +547 mb (Stone, IAEA, INDC(NDS)-0833, 2021). A site's number counts its element's sites in the structure's order.", "At Au1 the isomer shift comes out as +0.87 mm/s.", "At Au2 the isomer shift comes out as +0.89 mm/s.", "By Löwdin's projections in the DFT code, Au1's d orbitals hold 9.68 electrons, and dxy + dx²−y² − (dxz + dyz)/2 − dz² is 0.00, with z along the axis of Vzz; Au2's d orbitals hold 9.68 electrons, and dxy + dx²−y² − (dxz + dyz)/2 − dz² is −0.03, with z along the axis of Vzz. These counts move charge from anions to cations, so they compare only between sites with like neighbours, and to about 0.03 electron. A positive imbalance makes Vzz more positive, but uneven p orbitals, which aren't counted, often outweigh it.", "The isomer shift is against a source in Pt, from the density at the nucleus by a straight line that is fitted to the measured shifts of 12 sites. It misses those by nearly a fifth of their range, so the shift isn't given as a value.", "The remaining notes are on the crystal's structure and ground state.", "Another structure of this formula, one built by analogy with a form of Ag₃Al, in space group R3, lies 8 meV per atom below the crystal."]}, "run_times": {"this_property": ["r²SCAN single point with electric field gradients (4 atoms, 15,360 k-points): 1.9 min on 4 vCPUs (Intel Xeon).", "r²SCAN single point with electric field gradients on a coarser k-mesh as a check (4 atoms, 6,000 k-points): 44 s on 4 vCPUs (Intel Xeon).", "r²SCAN single point (4 atoms, 3,072 k-points): 18 s on 4 vCPUs (AMD EPYC).", "Together these used 12 vCPU-minutes."]}}